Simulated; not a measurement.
{"formula": "TlPdF4", "space_group": "C2/c", "property": "band gap", "method": {"name": "HSE06, without phonons or spin–orbit coupling", "program": "dft", "known_error": "In our one test on a magnet of a 4d or 5d metal HSE06's gap was about 2 eV wider than the measured one, and in 44 magnetic insulators of 3d metals it missed by 0.7 eV on average."}, "notes": ["Whether the gap is direct is judged in the zone of the magnetic cell, which is twice as large as the crystal's primitive cell and folds its bands.", "Spin–orbit coupling, which is left out, may narrow this gap.", "In our tests on 202 insulators with thallium, it took 0.15 eV off the gap in the median, and up to 1.0.", "The remaining notes are on the crystal's structure and ground state.", "r²SCAN can choose the wrong magnetic order, or give one to a crystal that really has none."], "structure": {"cell": {"a": 13.335, "b": 5.362, "c": 5.584, "beta": 110.14}, "sites": [["Tl", "4e", 0, 0.2195, 0.25], ["Pd", "4c", 0.25, 0.25, 0], ["F", "8f", 0.106, 0.3728, 0.9292], ["F", "8f", 0.1993, 0.0734, 0.6655]], "relaxed_in": "r²SCAN", "starting_structure": "a calculated one from the Alexandria database"}, "values": {"band_gap_eV": 1.86, "gap_type": "direct", "least_direct_gap_eV": 1.86, "band_gap_with_spin_orbit_eV": null, "sizes_of_the_largest_moments_within_atomic_spheres_μB": {"Pd": 0.61}}, "ground_state": {"method": "r²SCAN", "program": "dft", "energy_above_hull_meV_per_atom": 27, "band_gap_eV": 0.89, "band_gap_with_spin_orbit_eV": 0.87, "magnetic_order": "antiferromagnetic"}, "notes_on_the_results": {"notes": ["HSE06 with spin–orbit coupling isn't set up here for magnets. The change that the coupling makes in r²SCAN would leave a gap of 1.84 eV, but what it does to this partly filled shell there needn't hold in HSE06."]}, "run_times": {"this_property": ["HSE06 single point with band energies (24 atoms, 18 k-points, bands at 8 k-points, spin-polarised): 44 s on 16 vCPUs (AMD EPYC)."]}}